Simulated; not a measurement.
{"formula": "Ta2WSeS5", "space_group": "Cm", "property": "plasma frequency and Fermi velocity", "method": {"name": "r²SCAN+rVV10", "program": "The DFT code and BoltzTraP2 26.3.1", "known_error": "In our tests on 28 metals, its plasma frequencies missed the measured ones by 13% in the median and were mostly too high, most of all in the magnets Fe and FeSn, at 1.7 and 2.6 times the measured."}, "notes": ["BoltzTraP2 interpolated the bands from 889 irreducible k-points. The sums over the Fermi surface are at 300 K, without spin–orbit coupling. The plasma frequency is Drude's, unscreened. All electrons are taken to have one mean free path λ, which isn't calculated. Correlations that make electrons heavier are left out."], "values": {"plasma_frequency_eV": 2.81, "rms_fermi_velocity_1e5_m_per_s": 3.38, "resistivity_times_mean_free_path_1e-16_ohm_m2": 21.4, "lowest_plasma_frequency_eV": 0.43, "highest_plasma_frequency_eV": 3.49, "resistivity_times_mean_free_path_along_best_axis_1e-16_ohm_m2": 14.1, "resistivity_times_mean_free_path_along_worst_axis_1e-16_ohm_m2": 796}, "structure": {"cell": {"a": 5.721, "b": 9.886, "c": 6.462, "beta": 107.01}, "sites": [["Ta", "4b", 0, 0.1676, 0], ["W", "2a", 0.4915, 0, 0.001], ["Se", "2a", 0.9145, 0, 0.2769], ["S", "2a", 0.7423, 0, 0.7576], ["S", "4b", 0.2508, 0.1643, 0.7501], ["S", "4b", 0.4155, 0.1643, 0.2505]], "relaxed_in": "r²SCAN+rVV10", "starting_structure": "a calculated one, made by putting other elements into a structure from the Materials Project or the Crystallography Open Database and relaxing it with the learned potential PET-OMat"}, "ground_state": {"method": "r²SCAN+rVV10", "program": "dft", "energy_above_hull_meV_per_atom": 21, "magnetic_order": "none"}, "notes_on_the_results": {"notes": ["The plasma frequency is 3.49 eV along a, 3.37 along b and 0.43 normal to the ab plane, with a root mean square of 2.81. On their own k-mesh, these sums have 0.51 states per eV and atom at the Fermi level.", "The resistivity times λ is 14.1 × 10⁻¹⁶ Ω m² along a, 14.7 along b and 796 normal to the ab plane, with a harmonic mean of 21.4."]}, "run_times": {"this_property": ["r²SCAN+rVV10 single point with band energies, 5 runs (9 atoms, 294 k-points): from 10 s (bands at 129 k-points) to 25 s (bands at 889 k-points) on 16 vCPUs (AMD EPYC), summing to 87 s.", "BoltzTraP2, band interpolation and Boltzmann transport, 3 runs (9 atoms, 4 bands): from 3 s (129 irreducible k-points) to 6 s (889 irreducible k-points) on 4 vCPUs (AMD EPYC), summing to 13 s.", "Together these used 24 vCPU-minutes."]}}